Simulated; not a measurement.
{"formula": "Sb8Se3S9", "space_group": "P-1", "property": "point defect", "of": {"defect": "S vacancy", "site": ["S", "2i", 0.4776, 0.8063, 0.2051]}, "method": {"name": "DD-RSH-CAM supercell at one k-point, with the atoms held where r²SCAN+rVV10 left them after a search in PBEsol, and corrected for its size", "program": "VASP 6.6.1, with our DFT code for the band gap and the permittivities, and pydefect 0.10.1 for the correction", "known_error": "Seven anion vacancies' levels were 0.2 eV from measured ones on average."}, "notes": ["The remaining notes are on the crystal's structure and ground state.", "The gap in r²SCAN+rVV10 is typically 20 to 30% too narrow, by our tests."], "caution": "Some of these results are doubtful; see the notes after them.", "structure": {"cell": {"a": 7.746, "b": 11.295, "c": 12.222, "alpha": 90.31, "beta": 108.35, "gamma": 90}, "sites": [["Sb", "2i", 0.0511, 0.4671, 0.3536], ["Sb", "2i", 0.113, 0.3342, 0.9701], ["Sb", "2i", 0.1396, 0.8228, 0.5312], ["Sb", "2i", 0.2049, 0.96, 0.1508], ["Sb", "2i", 0.3083, 0.0334, 0.8532], ["Sb", "2i", 0.3606, 0.168, 0.473], ["Sb", "2i", 0.3928, 0.6721, 0.0293], ["Sb", "2i", 0.4448, 0.5336, 0.6462], ["Se", "2i", 0.0186, 0.1958, 0.7832], ["Se", "2i", 0.0961, 0.8691, 0.944], ["Se", "2i", 0.2711, 0.3048, 0.2863], ["S", "2i", 0.0633, 0.0613, 0.3783], ["S", "2i", 0.1461, 0.3757, 0.5458], ["S", "2i", 0.187, 0.5591, 0.1204], ["S", "2i", 0.2284, 0.6893, 0.7044], ["S", "2i", 0.3143, 0.4431, 0.8739], ["S", "2i", 0.3492, 0.6203, 0.4515], ["S", "2i", 0.3983, 0.1231, 0.0468], ["S", "2i", 0.4345, 0.9414, 0.6212], ["S", "2i", 0.4776, 0.8063, 0.2051]], "relaxed_in": "r²SCAN+rVV10", "starting_structure": "an ordered model of a disordered alloy, made by putting other elements into a structure from the Materials Project or the Crystallography Open Database and relaxing it with the learned potential PET-OMat"}, "values": {"host_band_gap_eV": 1.66, "stable_charges": [2, 0], "further_charges_may_be_stable": true, "transition_levels": [{"charges": "+2/0", "above_valence_band_eV": 1.04, "below_conduction_band_eV": 0.62}]}, "ground_state": {"method": "r²SCAN+rVV10", "program": "our DFT code", "energy_above_hull_meV_per_atom": 4, "magnetic_order": "none"}, "notes_on_the_results": {"notes": ["Charges from +2 to 0 were calculated, in a supercell of 80 atoms whose images lie 12.2 Å apart. There, at one mean-value k-point, away from Γ, VASP relaxed nine defect structures with PBEsol, and then, with r²SCAN+rVV10, the best at each charge that the defect held. A relaxation stops, often at its first step in the second functional, once it is predicted to gain under 4 meV more in the first or 8 meV in the second, and that gain is counted. One that runs out of steps may have up to 50 meV left. The size correction (after Kumagai and Oba) uses a static permittivity of 12 to 106 by axis. Of three sites it is on the one that is lowest at a charge of +2, by 0.07 and 0.43 eV in PBEsol. Its other charges were started only there, and on another site its levels may differ. Of the nine sites that S has, only three were calculated.", "VASP then ran DD-RSH-CAM on three of the defect's structures and on the perfect cell, with the atoms held. Those are the states that were stable in r²SCAN or might become so, and the hybrid hasn't tested any other charge. The valence-band top is the perfect cell's highest level, moved by r²SCAN's step from its k-point to the true top, and the gap of 1.7 eV is DD-RSH-CAM's by our DFT code. These values leave out spin–orbit coupling, which narrows the ground state's gap by 0.04 eV. DD-RSH-CAM's share of exact exchange falls from 100% at short range to 8% at long range, which is the inverse of the crystal's electronic permittivity, and is half way between at 0.4 Å.", "As the Fermi level rises through the gap, the defect's charge seems to go from +2 to 0. (+2/0) lies 1.04 eV above the valence-band top and 0.62 eV below the conduction-band bottom. It takes more than one electron at once (negative U), and there the charge +1 lies 0.20 eV higher. No negative state was found to be stable in the gap.", "Counting from the valence-band top, the study from r²SCAN+rVV10's energies, in HSE06's gap of 1.7 eV, has (+2/0) at 0.99 eV. That puts (+2/0) 0.70 eV below HSE06's conduction-band bottom.", "At a charge of +2, its 3 nearest Sb (at first 2.53 to 2.70 Å away) move by 0.2 to 0.6 Å outwards. At a charge of 0, its 3 nearest Sb (at first 2.53 to 2.70 Å away) move by up to 0.2 Å outwards and 0.4 Å inwards.", "No run was made at a negative charge, since the search stops where PBEsol shows no level of the defect's own for more electrons, so such a state isn't ruled out.", "The study in r²SCAN has these doubts, which the hybrid hasn't tested. A separate search, for the crystal's doping limits, found this defect lower, with a formation energy at the valence-band top of 2.45 eV at a charge of −1 and 3.49 eV at −2, though perhaps on another site. So a stable charge or a level may be missing or wrong here."]}, "run_times": {"this_property": ["Our DFT code, r²SCAN DFPT permittivity and Born charges with their ground state (40 atoms, 24 k-points, further k-points of its own for the field's response): 9.4 min on 16 vCPUs (AMD EPYC).", "Our DFT code, RPA@r²SCAN dielectric matrix at one q-point with its ground state (40 atoms, 1 k-point, 4,234 empty bands, 100 eV screening cutoff): 5.0 min on 16 vCPUs (AMD EPYC).", "Our DFT code, DD-RSH-CAM single point (40 atoms, 6 k-points): 4.3 min on 32 vCPUs (AMD EPYC).", "Our DFT code, DD-RSH-CAM's screened stand-in single point with band energies (40 atoms, 6 k-points, bands at 5 k-points): 8.9 min on 32 vCPUs (AMD EPYC).", "Our DFT code, r²SCAN single point, 2 runs (40 atoms): 12 s (12 k-points) and 31 s (45 k-points) on 16 vCPUs (AMD EPYC).", "Our DFT code, r²SCAN single point with band energies, 6 runs (40 atoms): from 18 s (12 k-points, bands at 15 k-points) to 62 s (12 k-points, bands at 69 k-points) on 16 vCPUs (AMD EPYC), summing to 3.8 min.", "Our DFT code, HSE06 single point with band energies (40 atoms, 6 k-points, bands at 5 k-points): 7.8 min on 32 vCPUs (AMD EPYC).", "Our DFT code, r²SCAN DFPT Γ-point phonons, permittivity and Born charges with their ground state (40 atoms, 24 k-points, further k-points of its own for the field's response): 13 min on 16 vCPUs (AMD EPYC).", "Our DFT code, r²SCAN DFPT Γ-point phonons with their ground state (40 atoms, 90 k-points): 33 min on 16 vCPUs (AMD EPYC).", "pydefect, finite-size charge corrections, 12 runs: 2 to 6 s each on 4 vCPUs (AMD EPYC), summing to 37 s.", "Its runs, timed or not, include those on the perfect crystal, and the semilocal search for the defect's structures."]}}